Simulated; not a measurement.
{"formula": "CuGa5Se8", "space_group": "P-42m", "property": "electric field gradients and quadrupole couplings", "method": {"name": "r²SCAN", "program": "dft", "known_error": "In our tests on 74 crystals, 83 quadrupole couplings of various elements lay typically 10% from the measured ones, and within 25% four times in five, though small ones can be far off."}, "notes": ["The gradients are for atoms at rest. Vzz is the tensor's principal value of largest size. A coupling is the size of eQVzz/h, for the isotope's tabulated quadrupole moment Q (Stone, IAEA, INDC(NDS)-0833, 2021). A site's number counts its element's sites in the structure's order.", "The remaining notes are on the crystal's structure and ground state.", "r²SCAN puts Cu's and Ag's filled d levels too high, so such a compound's gap is typically 0.6 to 1.1 eV too narrow, and can close."], "values": {"sites": {"Cu": {"Vzz_1e21_V_per_m2": -1.77, "asymmetry": 0.0, "Vzz_axis": "along c", "isotope": "63Cu", "quadrupole_coupling_size_MHz": 9.42, "highest_NQR_line_MHz": 4.71}, "Ga1": {"Vzz_1e21_V_per_m2": -0.27, "asymmetry": 0.0, "isotope": "69Ga", "quadrupole_coupling_size_MHz": 1.13, "highest_NQR_line_MHz": 0.565}, "Ga2": {"Vzz_1e21_V_per_m2": -4.44, "asymmetry": 0.62, "isotope": "69Ga", "quadrupole_coupling_size_MHz": 18.3, "highest_NQR_line_MHz": 9.75}, "Se1": {"Vzz_1e21_V_per_m2": -19.4, "asymmetry": 0.29}, "Se2": {"Vzz_1e21_V_per_m2": -28.4, "asymmetry": 0.5}}}, "structure": {"cell": {"a": 5.467, "c": 11.195}, "sites": [["Cu", "1a", 0, 0, 0], ["Ga", "1b", 0.5, 0.5, 0.5], ["Ga", "4m", 0, 0.5, 0.2455], ["Se", "4n", 0.2351, 0.2351, 0.3837], ["Se", "4n", 0.2592, 0.2592, 0.8802]], "relaxed_in": "r²SCAN", "starting_structure": "a calculated one from the Materials Project"}, "ground_state": {"method": "r²SCAN", "program": "dft", "energy_above_hull_meV_per_atom": 2, "magnetic_order": "none"}, "notes_on_the_results": {"notes": ["By Löwdin's projections, Cu's d orbitals hold 9.81 electrons, and dxy + dx²−y² − (dxz + dyz)/2 − dz² is −0.02, with z along the axis of Vzz. These counts move charge from anions to cations, so they compare only between sites with like neighbours, and to about 0.03 electron. A positive imbalance makes Vzz more positive, but uneven p orbitals, which aren't counted, often outweigh it."]}, "run_times": {"this_property": ["r²SCAN single point with electric field gradients (14 atoms, 128 k-points): 30 s on 4 vCPUs (AMD EPYC).", "r²SCAN single point (14 atoms, 128 k-points): 33 s on 4 vCPUs (AMD EPYC).", "Together these used 4.2 vCPU-minutes."]}}